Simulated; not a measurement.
{"formula": "YbCu3Mn4O12", "space_group": "Im-3", "property": "Bader charges", "method": {"name": "r²SCAN+U (U = 3 eV on Cu and 1.7 eV on Mn), with Bader's analysis of the density", "program": "our DFT code", "known_error": "In our tests on over 100 crystals, our DFT code's and VASP's mean charges of an element differed by 0.01 e in the median, and by about 0.3 e at most, in perchlorates, where our DFT code's match a calculation with all the electrons."}, "notes": ["A Bader charge is not an oxidation state: in a salt it's usually smaller, and in an alloy it also counts how the atoms share the space.", "Our own script averages the atoms' charges, and gives any maximum of the density on a bond between two like atoms of a non-metal or metalloid to those atoms.", "Electrons between the atoms, as in an electride, count as an atom's unless the density has a maximum there.", "The values leave out spin–orbit coupling.", "The remaining notes are on the crystal's structure and ground state.", "r²SCAN binds trivalent Yb too weakly, by about 0.6 eV for each Yb atom beyond its usual error, and divalent YbCl₂ by 0.4, in our tests against measurement. It also puts Yb's filled 4f levels too high, which narrows the gap of a compound of divalent Yb or closes it.", "r²SCAN+U can choose the wrong magnetic order, or give one to a crystal that really has none."], "caution": "The crystal's structure or ground state is in some doubt; see the notes after the results.", "structure": {"cell": {"a": 7.25}, "sites": [["Yb", "2a", 0, 0, 0], ["Cu", "6b", 0, 0.5, 0.5], ["Mn", "8c", 0.25, 0.25, 0.25], ["O", "24g", 0, 0.1784, 0.2978]], "relaxed_in": "r²SCAN+U (U = 3 eV on Cu and 1.7 eV on Mn)", "starting_structure": "a calculated one from the Materials Project"}, "values": {"mean_charges_e": {"Yb": 2.1, "Cu": 1.23, "Mn": 1.99, "O": -1.14}, "mean_basin_volumes_Å3": {"Yb": 11.6, "Cu": 9.3, "Mn": 6.7, "O": 10.3}}, "ground_state": {"method": "r²SCAN+U", "program": "our DFT code", "energy_above_hull_meV_per_atom": 14, "magnetic_order": "ferrimagnetic"}, "notes_on_the_results": {"notes": ["The remaining notes are on the crystal's structure and ground state.", "In its magnetic order, a distortion strains the crystal by up to 0.5%, which is averaged out in the structure that is given.", "The crystal comes out as a metal with its U, which suits insulators: a U favours moments, and an order of charges or orbitals that would open a gap can be missed."]}, "run_times": {"this_property": ["Our DFT code, r²SCAN+U single point with Bader charges (20 atoms, 500 k-points, spin-polarised): 2.2 min on 16 vCPUs (AMD EPYC)."]}}